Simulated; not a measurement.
{"formula": "CePtAl2", "space_group": "Cmcm", "property": "magnetic ground state among collinear orders", "method": {"name": "r²SCAN", "program": "dft", "known_error": "On compounds of Ce, Yb and the actinides in our tests, it told rightly whether a magnet has a net moment or is an antiferromagnet in 29 of 41, and gave moments to 30 of 43 that have no magnetic order."}, "notes": ["The moments are spins alone, and a site's is that within a sphere whose radius is about 0.4 of its atom's shortest bond.", "The values with spin–orbit coupling rest on a further run, with no atom moved and the spins started along c. All the others leave it out. A small change in Ce's spin doesn't show that the coupling matters little.", "r²SCAN leaves the 4f electron of trivalent Ce at the Fermi level, which can make an insulator a metal. A partly filled 4f shell has several states in r²SCAN, and a calculation can end in one that is up to 0.1 eV per atom above the lowest.", "r²SCAN can give a metal moments that are too large, or that the real one lacks, and can choose the wrong order.", "The moment on Ce is the spin alone, without the orbital moment, which opposes the spin and is usually larger."], "caution": "Some of these results are doubtful; see the notes after them.", "values": {"magnetic_order": "antiferromagnetic", "kind_of_order_is_decided_in_this_method": false, "net_moment_μB_per_formula_unit": 0.0, "site_moments_μB": {"Ce": [1.0, -1.0]}, "with_spin_orbit": {"sizes_of_spin_moments_μB": {"Ce": 0.98}}, "without_it_on_the_same_k_points": {"sizes_of_spin_moments_μB": {"Ce": 1.01}}, "list_of_orders": [{"order": "the ground state's order (spins opposed in none of the Ce–Ce pairs at 3.75 Å, all at 4.23 Å and half at 5.94 Å)", "energy_meV_per_magnetic_atom": -2.0}, {"order": "spins opposed in none of the Ce–Ce pairs at 3.75 Å, none at 4.23 Å and all at 5.94 Å", "energy_meV_per_magnetic_atom": -0.2}, {"order": "parallel spins", "energy_meV_per_magnetic_atom": 0}, {"order": "spins opposed in half of the Ce–Ce pairs at 3.75 Å, all at 4.23 Å and half at 5.94 Å", "energy_meV_per_magnetic_atom": 0.1}, {"order": "spins opposed in all of the Ce–Ce pairs at 3.75 Å, none at 4.23 Å and half at 5.94 Å", "energy_meV_per_magnetic_atom": 6.7}]}, "structure": {"cell": {"a": 4.223, "b": 11.124, "c": 7.067}, "sites": [["Ce", "4c", 0, 0.0572, 0.25], ["Pt", "4c", 0, 0.7824, 0.25], ["Al", "8f", 0, 0.3348, 0.0577]], "relaxed_in": "r²SCAN", "starting_structure": "a calculated one from the Materials Project"}, "ground_state": {"method": "r²SCAN", "program": "dft", "energy_above_hull_meV_per_atom": 0}, "notes_on_the_results": {"notes": ["By their coarse meshes of k-points, the list's energies can be several meV off.", "The magnetic order is undecided, since the lowest states are too close to rank with confidence. One of them has a net moment of 1.1 μB per formula unit, and the values are for another. Spins are parallel out to 3.76 Å, and opposed in all of the Ce–Ce pairs at 4.22 Å and in all at 5.65 Å. The spins form alternating (110) layers, 3.9 Å apart.", "This is the lowest state found from ten collinear starts. The list's distances and energies, per Ce, are from rougher runs with fewer k-points, on the structure relaxed from parallel spins. With the two compared states relaxed and with the full k-points, this state lies 1.6 meV per Ce below parallel spins. The list leaves out further states, from +2.2 up."]}}